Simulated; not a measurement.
{"formula": "ScZr3Sb2", "space_group": "I4mm", "property": "lattice thermal conductivity", "of": {"temperature_K": 300}, "method": {"name": "the phonons' Boltzmann equation with three-phonon, four-phonon and isotope scattering but none by electrons, and wave-like tunnelling between branches, on forces from r²SCAN", "program": "The DFT code, phono3py 4.13 and FourPhonon 1.3, with our own scripts for the force constants", "known_error": "In our test on six metals, against the lattice's part in published calculations that have the electrons' scattering, three came within 15% and three were about 2 to 4 times too high, and four carbides and nitrides that we checked for their high values were 4 to 9 times too high."}, "notes": ["The crystal is taken as perfectly ordered, and any mixing of its elements on one kind of site, as in a solid solution, would usually lower the conductivity, and greatly if their masses differ widely.", "The conductivity is a mean over directions, for the perfect lattice as it is at 0 K, whether or not that survives to this temperature.", "The force constants were fitted to the forces in 156 randomly displaced supercells, without the long-range forces of Born charges, which need a gap.", "In r²SCAN the crystal has no gap, or one of under 0.1 eV. Heat that electrons carry, which is most of a good metal's, is left out, and so is their scattering of phonons. In our test, InAs, InSb and black phosphorus, whose calculated gaps are under 0.1 eV, came within 13% of their measured conductivities. Cu, TiC and θ-TaN came within 15% of the lattice's part in published calculations that have that scattering, but W was 4 times as high. Al was about 2 to 3.5 times as high as published even without it.", "The strongest bonds set the cubic forces' share, which says little of a loosely held atom.", "The carriers' medians are weighted by the heat that each mode carries, and that of the free path needn't be the product of the other two. These medians follow whichever modes still carry the heat, so more scattering can raise them.", "The carriers' speed along a direction is only its part that way, and the figures that name no direction are of the mean.", "Branches are counted from the lowest at each wavevector.", "The phonons' mesh has 2,250 wavevectors, and a listed mode's share of the heat is that of all its equivalent wavevectors together. The modes nearest Γ also stand for the longer waves that the mesh misses, so their shares, and those of the lowest frequencies, depend on the mesh.", "Tunnelling between branches is in the conductivity, and is left out of the shares of the heat and of the medians. Tunnelling isn't calculated again for any figure in grains, with one isotope or without four-phonon scattering.", "The grains' walls are taken to scatter every phonon.", "The heat capacity and the diffusivity too are the vibrations' alone.", "The supercells' electrons are smeared by 0.2 eV, which weakens any anomaly that comes from the Fermi surface.", "Wavevectors q are in the reciprocal axes of the conventional cell.", "The values leave out spin–orbit coupling."], "values": {"conductivity_W_per_m_K": 10, "conductivity_by_axis_W_per_m_K": {"a": 13, "b": 13, "c": 5.3}, "isotopically_pure_conductivity_W_per_m_K": 11, "conductivity_in_100_nm_grains_W_per_m_K": 7.2, "lattice_thermal_diffusivity_mm2_per_s": 5.9, "isochoric_heat_capacity_MJ_per_m3_K": 1.73, "heat_carriers": {"median_free_path_nm": 27, "median_speed_km_per_s": 2.5, "median_lifetime_ps": 10.0, "percent_of_heat_capacity_that_carries_half_the_heat": 4.6}, "heat_carriers_along_the_best_direction": {"median_speed_km_per_s": 1.8, "median_lifetime_ps": 9.0, "percent_of_heat_capacity_that_carries_half_the_heat": 4.1}, "heat_carriers_along_the_worst_direction": {"median_speed_km_per_s": 2.3, "median_lifetime_ps": 41, "percent_of_heat_capacity_that_carries_half_the_heat": 0.15}, "frequency_below_which_heat_is_carried_cm-1": {"50%": 71, "90%": 160}, "percent_of_heat_by_frequency_cm-1": {"0 to 20": 6, "20 to 40": 16, "40 to 60": 19, "60 to 80": 14, "80 to 100": 13, "100 to 120": 10, "120 to 140": 8, "140 to 160": 3, "160 to 180": 4, "180 to 200": 3, "over 200": 3}, "percent_of_heat_by_branch": {"1": 26, "2": 17, "3": 22, "4": 6, "5": 7, "6": 5, "7 to 18": 18}, "modes_that_carry_the_most_heat": [{"branch": 3, "at": "q = (1/15, 0, 1/5)", "equivalent_wavevectors": 8, "frequency_cm-1": 31, "speed_km_per_s": 4.5, "lifetime_ps": 76, "percent_of_heat": 2.7}, {"branch": 3, "at": "q = (0, 0, 1/5)", "equivalent_wavevectors": 2, "frequency_cm-1": 22, "speed_km_per_s": 5.1, "lifetime_ps": 180, "percent_of_heat": 1.8}, {"branch": 3, "at": "q = (1/15, 0, 0)", "equivalent_wavevectors": 4, "frequency_cm-1": 24, "speed_km_per_s": 4.3, "lifetime_ps": 83, "percent_of_heat": 1.7}, {"branch": 1, "at": "q = (1/15, 0, 0)", "equivalent_wavevectors": 4, "frequency_cm-1": 13, "speed_km_per_s": 2.6, "lifetime_ps": 190, "percent_of_heat": 1.4}, {"branch": 3, "at": "q = (1/15, 0, 2/5)", "equivalent_wavevectors": 8, "frequency_cm-1": 47, "speed_km_per_s": 4.4, "lifetime_ps": 51, "percent_of_heat": 1.3}, {"branch": 3, "at": "q = (1/15, 1/15, 1/5)", "equivalent_wavevectors": 8, "frequency_cm-1": 43, "speed_km_per_s": 4.8, "lifetime_ps": 33, "percent_of_heat": 1.2}, {"branch": 1, "at": "q = (0, 0, 1/5)", "equivalent_wavevectors": 2, "frequency_cm-1": 10, "speed_km_per_s": 2.4, "lifetime_ps": 480, "percent_of_heat": 1.1}, {"branch": 2, "at": "q = (0, 0, 1/5)", "equivalent_wavevectors": 2, "frequency_cm-1": 10, "speed_km_per_s": 2.4, "lifetime_ps": 480, "percent_of_heat": 1.1}], "heat_capacity_weighted_anharmonic_linewidth_percent_of_frequency": 0.67, "cubic_forces_at_classical_thermal_displacements_percent_of_harmonic": 14, "four_phonon_percent_of_heat_carrying_phonons_scattering": 7, "tunnelling_percent_of_conductivity": 2}, "structure": {"cell": {"a": 4.142, "c": 15.956}, "sites": [["Sc", "2a", 0, 0, 0], ["Zr", "2a", 0, 0, 0.3523], ["Zr", "4b", 0, 0.5, 0.1775], ["Sb", "2a", 0, 0, 0.5372], ["Sb", "2a", 0, 0, 0.8166]], "relaxed_in": "r²SCAN", "starting_structure": "a calculated one, made by putting other elements into a structure from the Materials Project or the Crystallography Open Database and relaxing it with the learned potential PET-OMat"}, "ground_state": {"method": "r²SCAN", "program": "dft", "energy_above_hull_meV_per_atom": 3, "magnetic_order": "none"}, "notes_on_the_results": {"notes": ["The conductivity would be 9% higher without four-phonon scattering, and 2% lower in the relaxation-time approximation.", "Our own correction for the longest sound waves, which phono3py's mesh samples poorly, gives 6% of the conductivity.", "A separate calculation of its harmonic spectrum, by frozen waves, found no imaginary mode at its own wavevectors."]}, "run_times": {"this_property": ["Drawing of randomly displaced supercells: 1 s on 4 vCPUs (AMD EPYC).", "r²SCAN single point, 156 runs: from 11 s (18 atoms, 45 k-points) to 84 s (24 atoms, 50 k-points) on 16 vCPUs (Intel Xeon), summing to 72 min.", "r²SCAN single point, 4 runs (18 atoms, 36 k-points): 26 to 28 s each on 4 vCPUs (Intel Xeon), summing to 1.8 min.", "phono3py and FourPhonon, phonon Boltzmann transport with three-phonon scattering and randomly sampled four-phonon processes, after a fit of force constants to given forces (6 atoms, 2,250 three-phonon q-points): 2.8 min on 16 vCPUs (AMD EPYC).", "Together these used 20 vCPU-hours."]}}